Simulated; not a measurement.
{"material": "amorphous SiO₂/largely crystalline HfO₂ with an oxide layer of 75% Rb and 25% Ti", "family": "dipole layers between amorphous silica and largely crystalline hafnia", "design": {"dopant": "Ti", "codopant": "Rb", "share": 75}, "added_cations_1e14_per_cm2": {"Rb": 5.44, "Ti": 1.81}, "method": "Learned potentials made this structure. NEP89 quenched the two films, and PET-MAD relaxed them, and then, with every mass set to 25 u, melted the middle of the stack at 5000 K, held it at 3200 K for 4.5 ps, cooled it to 1400 K in 9 ps and then to 100 K, and relaxed it. r²SCAN at 500 eV (PAW, Γ point, dipole correction) then relaxed it for up to 12 steps, towards 0.12 eV/Å. Atoms tagged 0 stayed where the potentials put them, and those tagged 2 moved as one body. The undoped stacks' and crystalline oxides' values were calculated beforehand in the DFT code, with the same PAW files. A threshold shift is the vacuum step of a blank, which is the same stack with a layer of HfO₂, less this stack's.", "check_against_measurements": "This method missed its check: for six elements, differences between mean shifts were 0.32 V off, where 0.25 was allowed and predicting no change gives 0.44. That supports a large change's direction, and not its size. The other quantities are unchecked. No measured shift was compared for Rb. Measured with Ti alone, in other stacks: about +0.25 V for 1 nm of its oxide (Maeng et al., Applied Physics Letters 96, 082905, 2010).", "limits": "There is no silicon channel, gate metal or fixed charge, and the layer was put at the interface by hand. The potentials have no explicit long-range electrostatics. PET-MAD's energies favour large dipoles more than r²SCAN's do, so it probably exaggerates differences between layers. The slab's free faces can set its gap. The melt's height is fixed by an assumed volume for each oxide, which the added thickness mostly repeats.", "note": "This is one small glass. Its step scatters from glass to glass by 0.6 to 1.2 V, depending on the layer, so only the mean of many is a prediction. A state's shares are as the DFT code divides it among the atoms, and another division would give other shares.", "zero_of_the_shifts": "The blank only adds HfO₂ to HfO₂, which should shift nothing, yet its vacuum step lies 0.26 ± 0.05 V from that of the stack with no layer, for an unknown cause. So the zero of these shifts is unsure by about that much, and those from the blank were mostly more negative than the measured ones.", "threshold_shift_of_all_cells_V": {"mean": -1.564, "standard_error": 0.106, "cells": 126, "mean_from_the_stack_with_no_layer": -1.302}, "r2SCAN": {"vacuum_step_hafnia_less_silica_eV": -1.466, "slab_gap_eV": 2.542, "highest_filled_state_shares": {"Si": 0.06, "O": 0.93, "Hf": 0.0, "Rb": 0.01, "Ti": 0.0}, "lowest_empty_state_shares": {"Si": 0.0, "O": 0.23, "Hf": 0.07, "Rb": 0.0, "Ti": 0.7}, "threshold_shift_V": 0.093, "largest_force_left_eV_per_angstrom": 0.076, "dopants": {"Rb": {"effective_coordination_number": 5.69, "oxygen_bond_angstrom": 2.917, "share_of_its_oxygens_on_Si": 0.79, "share_of_its_oxygens_on_Hf": 0.32}, "Ti": {"effective_coordination_number": 4.7, "oxygen_bond_angstrom": 1.888, "share_of_its_oxygens_on_Si": 0.1, "share_of_its_oxygens_on_Hf": 0.9}}, "Si_O_Si_bridges": 44, "oxygens_on_one_Si": 8, "O_O_bonds": 0}, "structure_from_the_learned_potentials": {"cell_angstrom": [10.5, 10.5, 29.0], "elements": "Si Si Si O Si O Si O O O O Si Si Si Si O O Si O Si Si O O Si O Si O O Si O O Si O Si O Si Si O Si Si Si O O O O O O O O Si O O O O Si O O O O O O O O O O O O O O O O O O Hf Hf O O O O O O O O O Hf O O O O O O O O Hf O O O Hf O Hf O O Hf O Hf Hf Hf O O O Hf O O Hf Hf O O Hf O O Hf Hf O O O Hf Hf O O Hf Hf O Hf O O O O Hf Hf O O Hf O O O Rb O O Rb O O Rb O Ti Rb Ti Rb O Rb", "tags": "101111000111011101011101101001101000010001110000010101001001000001010111211112112111222122212111221211221122222222112222112121111211212112121221111111111111111", "positions_angstrom": [[2.87, 7.038, 11.076], [4.583, 10.281, 6.058], [5.53, 6.11, 10.922], [0.805, 0.348, 10.946], [8.08, 9.127, 13.015], [8.412, 3.9, 10.005], [7.96, 3.932, 8.444], [3.571, 0.845, 5.3], [2.392, 4.998, 7.562], [1.502, 3.807, 13.366], [5.9, 6.961, 9.591], [8.373, 6.393, 11.82], [2.43, 1.911, 5.817], [1.9, 3.742, 14.978], [4.586, 3.116, 10.51], [3.111, 0.524, 9.791], [4.439, 0.126, 7.661], [1.79, 4.272, 11.799], [9.932, 1.533, 7.317], [9.395, 3.689, 11.33], [9.85, 10.259, 10.639], [4.354, 6.879, 11.762], [4.771, 2.489, 8.839], [2.355, 10.276, 11.089], [5.28, 4.603, 10.466], [3.667, 1.329, 8.463], [3.166, 6.418, 9.607], [2.744, 3.464, 5.389], [8.448, 7.494, 6.615], [8.74, 7.588, 12.849], [2.855, 0.068, 12.53], [3.612, 7.319, 6.345], [1.936, 5.953, 11.889], [7.721, 10.218, 5.877], [0.664, 5.128, 5.696], [2.115, 6.365, 8.394], [6.062, 6.389, 8.084], [9.072, 2.417, 12.164], [2.249, 4.91, 5.938], [8.604, 1.15, 8.17], [9.87, 1.815, 5.713], [3.038, 3.562, 11.027], [10.226, 8.83, 10.004], [8.777, 6.729, 10.285], [9.361, 3.34, 5.375], [0.924, 1.578, 5.248], [7.606, 2.42, 7.985], [9.434, 7.773, 7.893], [8.337, 8.736, 5.575], [9.91, 7.415, 9.358], [4.711, 6.505, 7.224], [5.291, 2.144, 11.508], [7.852, 10.403, 7.489], [8.923, 10.007, 11.924], [9.651, 4.77, 6.119], [9.295, 4.494, 7.692], [0.692, 6.463, 9.157], [6.132, 10.405, 5.532], [3.072, 6.178, 5.289], [9.092, 5.043, 12.293], [4.128, 8.732, 5.759], [7.008, 7.414, 7.309], [8.808, 6.131, 5.785], [6.715, 4.896, 8.073], [2.352, 7.602, 7.355], [8.611, 9.655, 14.463], [8.712, 0.802, 5.133], [2.387, 8.571, 10.928], [2.51, 1.845, 7.444], [8.973, 0.711, 9.66], [6.773, 6.136, 11.961], [0.474, 3.91, 10.933], [8.761, 1.7, 23.793], [3.115, 7.02, 19.673], [3.307, 10.464, 19.654], [4.702, 5.26, 20.171], [9.981, 1.735, 20.35], [8.73, 3.45, 21.839], [1.261, 4.968, 15.873], [5.512, 2.033, 16.362], [1.076, 8.686, 23.867], [7.012, 9.972, 19.197], [4.5, 6.956, 18.214], [2.225, 5.136, 19.527], [4.885, 5.188, 22.323], [8.764, 8.692, 23.803], [8.728, 10.439, 21.847], [9.754, 6.268, 17.943], [6.005, 3.441, 22.027], [3.515, 1.692, 23.805], [8.733, 6.95, 21.837], [7.697, 1.973, 19.319], [0.76, 6.944, 22.038], [3.544, 3.398, 19.7], [4.571, 8.698, 20.174], [10.007, 5.193, 20.272], [3.516, 8.683, 23.793], [7.474, 6.941, 23.419], [4.689, 1.572, 20.162], [10.141, 5.196, 22.324], [2.086, 10.352, 17.764], [7.611, 4.825, 19.284], [7.469, 3.446, 23.419], [3.481, 6.922, 21.845], [8.802, 6.7, 19.596], [6.138, 1.335, 18.189], [10.141, 8.691, 22.336], [3.475, 10.445, 21.848], [3.476, 3.432, 21.839], [3.514, 5.179, 23.799], [10.141, 1.694, 22.331], [1.074, 1.694, 23.861], [1.071, 5.194, 23.857], [7.472, 10.443, 23.427], [5.737, 8.611, 18.378], [6.916, 7.127, 19.11], [0.753, 3.444, 22.041], [2.225, 10.439, 23.436], [6.325, 8.689, 23.851], [0.754, 10.441, 22.053], [1.236, 1.764, 17.731], [9.062, 3.428, 19.706], [6.32, 5.192, 23.848], [9.74, 8.76, 16.832], [8.761, 5.2, 23.79], [0.95, 5.253, 17.87], [8.802, 0.192, 19.689], [4.677, 10.376, 18.099], [5.296, 3.419, 18.586], [2.224, 6.935, 23.43], [0.682, 8.956, 18.256], [1.742, 7.184, 17.979], [4.884, 1.693, 22.329], [9.698, 8.669, 19.858], [6.322, 1.698, 23.852], [2.212, 1.763, 19.551], [6.526, 9.143, 12.866], [4.892, 8.687, 22.326], [4.554, 3.668, 16.613], [6.0, 10.442, 22.042], [2.03, 8.819, 19.906], [2.225, 3.44, 23.428], [6.006, 6.938, 22.028], [2.825, 3.4, 17.701], [7.668, 0.618, 16.94], [6.886, 3.246, 13.407], [6.685, 8.559, 16.567], [1.422, 2.349, 15.73], [0.413, 7.259, 14.555], [10.212, 0.409, 18.256], [5.818, 5.196, 16.845], [5.381, 7.149, 14.498], [10.475, 3.384, 18.194], [8.184, 9.552, 16.256], [6.02, 10.215, 10.346], [5.945, 5.44, 18.681], [4.834, 0.534, 14.05], [3.524, 3.914, 14.928], [0.29, 0.997, 13.649]]}, "structure_after_r2SCAN": {"cell_angstrom": [10.5, 10.5, 29.0], "elements": "Si Si Si O Si O Si O O O O Si Si Si Si O O Si O Si Si O O Si O Si O O Si O O Si O Si O Si Si O Si Si Si O O O O O O O O Si O O O O Si O O O O O O O O O O O O O O O O O O Hf Hf O O O O O O O O O Hf O O O O O O O O Hf O O O Hf O Hf O O Hf O Hf Hf Hf O O O Hf O O Hf Hf O O Hf O O Hf Hf O O O Hf Hf O O Hf Hf O Hf O O O O Hf Hf O O Hf O O O Rb O O Rb O O Rb O Ti Rb Ti Rb O Rb", "tags": "101111000111011101011101101001101000010001110000010101001001000001010111211112112111222122212111221211221122222222112222112121111211212112121221111111111111111", "positions_angstrom": [[2.972, 7.102, 11.048], [4.583, 10.281, 6.058], [5.625, 6.104, 10.935], [0.859, 0.348, 11.084], [8.352, 9.195, 13.054], [8.488, 3.936, 9.996], [7.96, 3.932, 8.444], [3.571, 0.845, 5.3], [2.392, 4.998, 7.562], [2.052, 3.94, 13.34], [5.943, 6.954, 9.593], [8.47, 6.439, 11.845], [2.43, 1.911, 5.817], [2.78, 3.948, 14.822], [4.659, 3.115, 10.463], [3.098, 0.548, 9.78], [4.439, 0.126, 7.661], [1.98, 4.363, 11.744], [9.932, 1.533, 7.317], [9.51, 3.718, 11.299], [9.946, 10.283, 10.583], [4.448, 6.9, 11.742], [4.771, 2.489, 8.839], [2.432, 10.318, 11.119], [5.426, 4.58, 10.516], [3.667, 1.329, 8.463], [3.206, 6.47, 9.576], [2.744, 3.464, 5.389], [8.448, 7.494, 6.615], [8.819, 7.586, 12.925], [3.039, 0.146, 12.511], [3.612, 7.319, 6.345], [2.017, 6.034, 11.839], [7.721, 10.218, 5.877], [0.664, 5.128, 5.696], [2.115, 6.365, 8.394], [6.062, 6.389, 8.084], [9.232, 2.412, 12.095], [2.249, 4.91, 5.938], [8.604, 1.15, 8.17], [9.87, 1.815, 5.713], [3.134, 3.643, 10.876], [10.429, 8.931, 9.842], [8.87, 6.879, 10.342], [9.361, 3.34, 5.375], [0.924, 1.578, 5.248], [7.606, 2.42, 7.985], [9.434, 7.773, 7.893], [8.337, 8.736, 5.575], [9.983, 7.488, 9.343], [4.711, 6.505, 7.224], [5.308, 2.104, 11.457], [7.852, 10.403, 7.489], [8.863, 9.876, 11.68], [9.651, 4.77, 6.119], [9.295, 4.494, 7.692], [0.702, 6.452, 9.16], [6.132, 10.405, 5.532], [3.072, 6.178, 5.289], [9.183, 5.066, 12.264], [4.128, 8.732, 5.759], [7.008, 7.414, 7.309], [8.808, 6.131, 5.785], [6.715, 4.896, 8.073], [2.352, 7.602, 7.355], [9.382, 9.76, 14.185], [8.712, 0.802, 5.133], [2.497, 8.629, 10.945], [2.51, 1.845, 7.444], [9.081, 0.774, 9.636], [6.868, 6.201, 11.964], [0.608, 3.949, 11.007], [10.004, 1.995, 23.483], [4.316, 7.324, 19.386], [4.491, 10.742, 19.355], [5.951, 5.531, 19.858], [11.185, 2.032, 20.034], [9.974, 3.746, 21.528], [2.236, 5.186, 15.744], [6.455, 2.296, 16.028], [2.319, 8.981, 23.556], [8.263, 10.239, 18.77], [5.675, 7.24, 17.903], [3.437, 5.439, 19.332], [6.128, 5.483, 22.012], [10.007, 8.987, 23.492], [9.971, 10.734, 21.536], [10.961, 6.726, 17.67], [7.248, 3.736, 21.716], [4.758, 1.988, 23.494], [9.977, 7.245, 21.527], [8.871, 2.234, 18.972], [2.004, 7.239, 21.727], [4.75, 3.677, 19.406], [5.784, 8.991, 19.883], [11.22, 5.482, 19.923], [4.76, 8.978, 23.483], [8.718, 7.236, 23.109], [5.904, 1.864, 19.859], [11.384, 5.491, 22.014], [3.226, 10.62, 17.499], [8.816, 5.121, 18.893], [8.712, 3.741, 23.109], [4.725, 7.217, 21.534], [9.957, 6.995, 19.316], [7.292, 1.626, 17.795], [11.384, 8.986, 22.025], [4.718, 10.74, 21.538], [4.719, 3.727, 21.529], [4.758, 5.474, 23.489], [11.384, 1.989, 22.021], [2.317, 1.989, 23.551], [2.314, 5.489, 23.546], [8.715, 10.738, 23.117], [6.92, 8.883, 18.087], [8.071, 7.395, 18.841], [1.996, 3.739, 21.73], [3.469, 10.734, 23.126], [7.568, 8.984, 23.54], [1.997, 10.736, 21.743], [2.328, 2.014, 17.55], [10.188, 3.699, 19.41], [7.563, 5.487, 23.538], [10.919, 9.135, 16.449], [10.004, 5.495, 23.479], [2.082, 5.537, 17.746], [9.983, 0.474, 19.414], [5.851, 10.648, 17.794], [6.444, 3.7, 18.226], [3.467, 7.23, 23.119], [1.822, 9.176, 17.917], [2.962, 7.442, 17.712], [6.127, 1.988, 22.018], [10.895, 8.95, 19.558], [7.565, 1.994, 23.542], [3.418, 2.038, 19.301], [6.813, 9.379, 13.257], [6.136, 8.982, 22.016], [5.577, 3.961, 16.293], [7.243, 10.738, 21.732], [3.225, 9.103, 19.612], [3.468, 3.735, 23.117], [7.25, 7.233, 21.718], [3.919, 3.732, 17.466], [8.734, 0.983, 16.498], [6.99, 3.175, 13.181], [7.848, 8.742, 16.316], [2.443, 2.52, 15.568], [0.51, 6.982, 14.511], [11.333, 0.658, 17.961], [6.895, 5.454, 16.492], [5.714, 7.342, 14.604], [11.594, 3.675, 17.937], [9.256, 9.833, 15.999], [6.033, 10.136, 10.573], [7.113, 5.716, 18.323], [4.868, 0.672, 14.217], [4.398, 4.14, 14.655], [0.67, 1.366, 13.672]]}, "run_times": ["melt and quench of 2 cells with the learned potential PET-MAD, 64 runs (159 atoms): 2,963 to 5,869 s each on 4 vCPUs (AMD EPYC, Intel Xeon).", "r²SCAN relaxation, 126 runs (159 atoms): 98 to 1,283 s each on 16 vCPUs (AMD EPYC, Intel Xeon).", "HSE06 single point, 4 runs (159 atoms): 597 to 708 s each on 16 vCPUs (AMD EPYC)."]}